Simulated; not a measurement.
{"layers_of": "N(CH3)3", "formula": "C3H9N", "series": "Only the coverage changes.", "face": "θ-CuAl₂(001)", "about": "Part of a network of reactions for the thermal atomic layer deposition of CuAl2 on itself. The slab was cut from the crystal at rev-vdW-DF2's lattice (a = 6.044, c = 4.870 Å), and is 7.1 Å thick, with its lowest 55% of atoms held and Al outermost. In rev-vdW-DF2 it had the lowest surface energy of 29 endings of 9 low-index faces that aren't polar, each in its smallest cell, at chemical potentials midway between those of the film's equilibria with its two neighbouring solids. In rev-vdW-DF2's tests of this slab with Cl, CO and an adatom, a finer k-mesh than the energies' moved an energy of adsorption by up to 0.07 eV (5.8%), a wider cell (where the site was the same) by 0.02 eV (1.8%), and more held layers by 0.10 eV (8.0%), where the percentages are of those energies' mean size. The film is taken to be this form of the crystal, though it may grow in another, or be amorphous.", "method": "Plane-wave PAW DFT in our DFT code. rev-vdW-DF2 made the structures and vibrations, from starts that learned potentials proposed, and r²SCAN+rVV10, optB88-vdW and RPBE are single points on those structures. optB88-vdW is close kin to rev-vdW-DF2, so their agreement shows little. RPBE has no dispersion, so it binds large fragments too weakly, to the slab and to each other. A star marks what is adsorbed. Energies are electronic, with no zero-point energy unless they say so. PET-MAD ran with D3 dispersion. The slab is Al64Cu24, with its lowest 48 atoms held, in a cell of 1.46 nm² by 25 Å, with a dipole correction. Its k-mesh is 3×3 for structures and 3×3 for energies, which are extrapolated from a Gaussian smearing of 0.2 eV. Each energy had a search for lower electronic states. rev-vdW-DF2's also tested for a magnet, and the other methods have spin only where it found one. Each layer is the lowest that was found with every copy whole and touching the slab, and with no atom of the slab over about 1.8 Å from its site. It has to repeat with the cell, so an order that doesn't fit is missed. Copies may not come within bonding distance, of about 1.25 single bonds, except by metal, Si or B atoms, or as bare P. Nothing here tests a layer against breaking up, or against a compound of the film.", "known_errors": ["Against 9 binding energies of H, O and small molecules on Ru, Rh and Ir, derived from measurements, the mean absolute error was 0.33 eV (29% of the mean size) in rev-vdW-DF2, 0.49 (43%) in r²SCAN+rVV10, 0.33 (29%) in optB88-vdW and 0.29 (25%) in RPBE. In rev-vdW-DF2, all of them were too strong. RPBE's error is mostly that of NH₃ and two alkanes, which it binds too weakly or not at all. In rev-vdW-DF2, 7 differences between them of over 0.2 eV (0.61 on average) were 25% off, and 100% had the right sign. So rev-vdW-DF2 missed our pass mark (0.2 eV and 25%, with differences under 50% off and 85% right in sign). Trends between faces are barely tested. No measured case had a halogen, a precursor or a large ligand, or was on Mo or a compound.", "Against the 7 densest layers seen in vacuum on Ru and Rh, the mean absolute error was 0.10 of a layer (17% of the mean size) in rev-vdW-DF2, 0.14 (23%) in r²SCAN+rVV10, 0.10 (17%) in optB88-vdW and 0.08 (14%) in RPBE. Ours end where one more molecule binds by under 30 kT, partly at assumed temperatures, and Cl's and Br's were 56% and 31% too dense in rev-vdW-DF2, though slow sticking may limit the measured ones. Against 2 measured falls of binding with coverage on Ru, the mean absolute error was 0.18 eV (41% of the mean size) in rev-vdW-DF2, 0.15 (34%) in r²SCAN+rVV10, 0.18 (40%) in optB88-vdW and 0.07 (16%) in RPBE. So rev-vdW-DF2 met our pass mark (20% in the layers, and 0.2 eV and 50% in the falls). No measured case was of a large ligand, or on Mo or a compound.", "For 42 random fragments and faces, a search twice as long from another seed differed by 0.010 eV a copy on average over 216 counts (4% of their mean change with coverage), and 0.24 at worst, where no atom of the slab had moved by over 0.8 Å. Where one had, it was 0.037 eV a copy on average over 69 counts (11% of their mean change with coverage), and 0.23 at worst.", "In 54 random cases with no spin in the narrower cells, VASP's r²SCAN+rVV10 gave the changes in a copy's mean energy with coverage within 0.011 eV of this program's on average (2.4% of their mean size), and 0.05 eV at worst."], "search": "At each count the learned potential PET-MAD began 80 to 96 relaxations, of ordered and random arrangements and of changes to the lowest. Another learned potential also ranked the lowest, with short anneals. DFT relaxed up to 4 of each count, and a lower one may exist.", "reaction": "N(CH3)3(g) → N(CH3)3*", "how_to_read": "A further copy's energy is the mean for those added since the row before. Structures have z from the clean slab's highest atom, and leave out H. Distances between copies leave out H.", "clean_face_in_rev-vdW-DF2": {"sides_Å": [[12.09, 0.0], [0.0, 12.09]], "repeats_of_its_smallest_cell": 4, "work_function_eV": 4.06, "highest_atoms_Å": "Al 0.95 2.08 -2.29; Al 0.95 8.12 -2.29; Al 6.99 2.08 -2.29; Al 6.99 8.12 -2.29; Al 2.08 5.10 -2.29; Al 2.08 11.14 -2.29; Al 8.12 5.10 -2.29; Al 8.12 11.14 -2.29; Al 3.97 0.94 -2.29; Al 3.97 6.99 -2.29; Al 10.01 0.95 -2.29; Al 10.01 6.99 -2.29; Al 5.10 3.97 -2.29; Al 5.10 10.01 -2.29; Al 11.14 3.97 -2.29; Al 11.14 10.01 -2.29; Cu 3.02 3.02 -0.98; Cu 3.02 9.07 -0.98; Cu 9.07 3.02 -0.98; Cu 9.07 9.07 -0.98; Cu 0.00 0.00 -0.98; Cu 0.00 6.04 -0.98; Cu 6.05 0.00 -0.98; Cu 6.04 6.05 -0.98; Al 3.95 5.12 0.00; Al 3.95 11.16 0.00; Al 9.99 5.12 0.00; Al 9.99 11.16 0.00; Al 5.12 2.09 0.00; Al 5.12 8.14 0.00; Al 11.16 2.09 0.00; Al 11.16 8.14 0.00; Al 0.93 3.95 0.00; Al 0.92 9.99 0.00; Al 6.97 3.95 0.00; Al 6.97 9.99 0.00; Al 2.10 0.93 0.00; Al 2.10 6.97 0.00; Al 8.14 0.93 0.00; Al 8.14 6.97 0.00"}, "layers": [{"copies": 1, "per_nm²": 0.7, "each_further_copy_eV": {"rev-vdW-DF2": -0.98, "r²SCAN+rVV10": -1.06, "optB88-vdW": -1.04, "RPBE": -0.21, "range": "0.85 eV, 103% of their mean size (0.08 eV without RPBE)", "signs": "agree"}, "in_rev-vdW-DF2": {"copies_by_their_bonds": {"N to 1 Al": 1}, "bonds_to_the_slab_Å": {"N–Al": "2.21"}, "mean_bader_charge_e": -0.11, "work_function_eV": 3.28, "largest_move_of_a_slab_atom_Å": 0.41, "structure_Å": "C 0.76 5.56 3.02; N 1.25 4.24 2.54; C 0.39 3.18 3.13; C 2.64 4.03 3.01"}}, {"copies": 2, "per_nm²": 1.4, "each_further_copy_eV": {"rev-vdW-DF2": -0.87, "r²SCAN+rVV10": -0.94, "optB88-vdW": -0.94, "RPBE": -0.04, "range": "0.90 eV, 129% of their mean size (0.07 eV without RPBE)", "signs": "agree"}, "mean_of_all_copies_eV": {"rev-vdW-DF2": -0.92, "r²SCAN+rVV10": -1.0, "optB88-vdW": -0.99, "RPBE": -0.13}, "in_rev-vdW-DF2": {"copies_by_their_bonds": {"N to 1 Al": 2}, "bonds_to_the_slab_Å": {"N–Al": "2.24"}, "to_the_nearest_other_copy_Å": "3.72", "mean_bader_charge_e": -0.13, "work_function_eV": 2.71, "largest_move_of_a_slab_atom_Å": 0.43, "structure_Å": "C 7.32 2.78 3.06; N 7.36 4.17 2.55; C 6.16 4.89 3.02; C 8.57 4.82 3.10; C 2.07 8.68 3.01; N 1.76 7.31 2.55; C 0.41 6.92 3.01; C 2.75 6.38 3.14"}}, {"copies": 3, "per_nm²": 2.1, "each_further_copy_eV": {"rev-vdW-DF2": -0.78, "r²SCAN+rVV10": -0.83, "optB88-vdW": -0.88, "RPBE": 0.15, "range": "1.03 eV, 156% of their mean size (0.10 eV without RPBE)", "signs": "differ, but only by RPBE's"}, "mean_of_all_copies_eV": {"rev-vdW-DF2": -0.88, "r²SCAN+rVV10": -0.94, "optB88-vdW": -0.96, "RPBE": -0.03}, "in_rev-vdW-DF2": {"copies_by_their_bonds": {"N to 1 Al": 3}, "bonds_to_the_slab_Å": {"N–Al": "2.26 to 2.29"}, "to_the_nearest_other_copy_Å": "3.47 to 3.70", "mean_bader_charge_e": -0.14, "work_function_eV": 2.32, "largest_move_of_a_slab_atom_Å": 0.43, "structure_Å": "C 10.29 9.20 2.98; N 10.77 7.86 2.57; C 12.14 7.65 3.08; C 9.89 6.83 3.15; C 5.38 6.46 2.98; N 4.89 7.79 2.55; C 3.51 7.99 3.04; C 5.76 8.82 3.15; C 7.32 2.58 3.10; N 7.91 1.34 2.56; C 9.29 1.22 3.07; C 7.11 0.18 3.02"}}, {"copies": 4, "per_nm²": 2.7, "each_further_copy_eV": {"rev-vdW-DF2": -0.73, "r²SCAN+rVV10": -0.76, "optB88-vdW": -0.84, "RPBE": 0.23, "range": "1.07 eV, 167% of their mean size (0.11 eV without RPBE)", "signs": "differ, but only by RPBE's"}, "mean_of_all_copies_eV": {"rev-vdW-DF2": -0.84, "r²SCAN+rVV10": -0.9, "optB88-vdW": -0.93, "RPBE": 0.03}, "in_rev-vdW-DF2": {"copies_by_their_bonds": {"N to 1 Al": 4}, "bonds_to_the_slab_Å": {"N–Al": "2.30 to 2.31"}, "to_the_nearest_other_copy_Å": "3.39 to 3.93", "mean_bader_charge_e": -0.16, "work_function_eV": 2.04, "largest_move_of_a_slab_atom_Å": 0.43, "structure_Å": "C 10.36 9.16 3.01; N 10.90 7.85 2.58; C 12.28 7.69 3.07; C 10.07 6.77 3.14; C 7.03 0.07 3.01; N 7.76 1.28 2.59; C 9.14 1.23 3.11; C 7.09 2.47 3.14; C 6.24 7.65 3.05; N 4.85 7.76 2.57; C 4.27 9.03 3.02; C 4.07 6.64 3.13; C 2.51 0.04 3.13; N 1.83 1.22 2.57; C 2.52 2.44 3.02; C 0.44 1.23 3.04"}}], "denser_layers": "With 5 copies DFT's relaxations left no such layer: a copy rose out of contact with the slab (6 starts). So the last row is where the search ended, and a real layer may saturate before or after it.", "whether_the_methods_agree_on_further_copies": {"margin_eV": 0.05, "on_each_member's_sign": {"agree": 1, "disagree": 2, "too_close_to_tell": 1}, "on_each_pair's_order": {"agree": 5, "disagree": 0, "too_close_to_tell": 1}}, "run_times": ["a search for a fragment's layers with the learned potential PET-MAD (192 atoms): 1,462 s on 16 vCPUs (AMD EPYC).", "anneals by molecular dynamics, and relaxations with a learned potential, and not DFT, 5 runs (101 to 153 atoms): 115 to 153 s each on one shared H100.", "relaxations with a learned potential, and not DFT, 5 runs (101 to 153 atoms): 1 to 4 s each on one shared H100.", "rev-vdW-DF2 relaxation of a slab in our DFT code, 23 runs (88 to 153 atoms): 45 to 610 s each on 16 vCPUs (AMD EPYC).", "rev-vdW-DF2 single point on a slab in our DFT code, with a search for lower electronic states, 6 runs (88 to 140 atoms): 29 to 243 s each on 16 vCPUs (AMD EPYC).", "r²SCAN+rVV10 single point on a slab in our DFT code, with a search for lower electronic states, 5 runs (88 to 140 atoms): 112 to 180 s each on 16 vCPUs (AMD EPYC).", "optB88-vdW single point on a slab in our DFT code, with a search for lower electronic states, 5 runs (88 to 140 atoms): 32 to 71 s each on 16 vCPUs (AMD EPYC).", "RPBE single point on a slab in our DFT code, with a search for lower electronic states, 5 runs (88 to 140 atoms): 32 to 49 s each on 16 vCPUs (AMD EPYC)."]}